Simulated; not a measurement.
{"formula": "AlSe", "space_group": "C2/m", "property": "phonon spectrum", "method": {"name": "harmonic phonons by finite displacements in r²SCAN+rVV10", "program": "The DFT code for the forces and phonopy 4.13 for the interpolation, with our own scripts for the force constants and sums", "known_error": "In our tests of r²SCAN on insulators without moments, the highest optical frequency at Γ, without any longitudinal shift, was typically 1.3% from the measured one (91 crystals) and the entropy at 298 K 1.2% (62), with nine in ten within about 6 and 4%, but one soft polar mode was 30% too low."}, "notes": ["The force constants are from frozen waves at 6 distinct wavevectors, on a superlattice that is at least 7 Å across.", "The LO–TO splitting is from Born charges and ε∞ found by perturbation theory with r²SCAN.", "The sums over the modes are given whether or not the crystal survives to each temperature, and leave out anharmonicity and thermal expansion.", "An instability between the calculated wavevectors could be missed, as could a weak one to a uniform strain.", "The Debye temperature is that of a Debye spectrum with the same mean frequency, and can lie far from the usual one, which rests on the sound waves.", "The dispersion's lines are in the reciprocal axes of the conventional cell, and run from Γ up to the wave that doubles the primitive cell. A point with * is interpolated, which is least sure for the lowest branches, and can make a real mode imaginary. At ζ = 0 the longitudinal modes have their shift for that direction. On a superlattice under 10 Å across, a low mode with * can be off by half or more, as one was in our test of HfVGe.", "Wavevectors q are in the reciprocal axes of the conventional cell.", "The remaining notes are on the crystal's structure and ground state.", "The gap in r²SCAN+rVV10 is typically 20 to 30% too narrow, by our tests."], "caution": "Some of these results are doubtful; see the notes after them.", "structure": {"cell": {"a": 16.865, "b": 3.759, "c": 9.94, "beta": 106.15}, "sites": [["Al", "4i", 0.0703, 0, 0.0925], ["Al", "4i", 0.2467, 0, 0.6993], ["Al", "4i", 0.3567, 0, 0.5701], ["Se", "4i", 0.0515, 0, 0.3307], ["Se", "4i", 0.3485, 0, 0.3206], ["Se", "4i", 0.3411, 0, 0.9363]], "relaxed_in": "r²SCAN+rVV10", "starting_structure": "a calculated one from the Alexandria database"}, "values": {"has_imaginary_modes": null, "highest_frequency_cm-1": 476, "optical_frequencies_at_gamma_cm-1": [53, 68, 69, 70, 78, 80, 96, 101, 104, 119, 119, 136, 154, 156, 161, 235, 238, 264, 275, 275, 280, 282, 294, 295, 295, 330, 340, 357, 369, 382, 426, 438, 474], "frequencies_at_zone_boundary_cm-1": {"q = (0, 0, 1/2)": [10, 27, 38, 48, 51, 61, 80, 90, 92, 94, 96, 104, 107, 122, 139, 145, 154, 168, 233, 258, 261, 274, 276, 279, 283, 294, 295, 302, 344, 350, 362, 366, 379, 422, 444, 473], "q = (1, 0, 1/2)": [21, 31, 39, 62, 69, 71, 75, 78, 81, 92, 101, 102, 111, 121, 138, 150, 151, 161, 235, 240, 266, 274, 275, 280, 282, 294, 294, 295, 335, 351, 357, 367, 372, 425, 438, 476], "q = (1, 0, 0)": [22, 36, 38, 55, 57, 64, 77, 88, 92, 95, 95, 102, 106, 119, 138, 145, 153, 168, 234, 256, 258, 274, 276, 279, 282, 294, 295, 301, 340, 353, 357, 361, 377, 422, 444, 472], "q = (1/2, 1/2, 0)": [68, 78, 81, 89, 93, 96, 99, 104, 108, 118, 118, 128, 132, 134, 145, 169, 173, 179, 226, 240, 240, 283, 285, 285, 287, 300, 300, 325, 340, 342, 356, 359, 359, 426, 442, 443], "q = (1/2, 1/2, 1/2)": [73, 77, 77, 90, 100, 100, 100, 103, 109, 116, 116, 127, 130, 135, 145, 168, 171, 178, 226, 240, 241, 283, 285, 285, 287, 300, 300, 327, 340, 341, 354, 357, 358, 426, 442, 445]}, "dispersion_cm-1": {"(ζ, 0, 0)": {"ζ = 0": [0, 0, 0, 53, 69, 69, 70, 78, 81, 96, 101, 104, 119, 119, 136, 154, 156, 161, 235, 250, 267, 275, 275, 280, 282, 294, 295, 295, 336, 352, 357, 369, 382, 426, 438, 474], "ζ = 1/2*": [18, 24, 32, 47, 62, 63, 78, 83, 87, 94, 100, 103, 113, 119, 137, 148, 155, 166, 234, 252, 264, 275, 275, 280, 282, 294, 295, 298, 338, 353, 358, 364, 380, 424, 442, 473], "ζ = 1": [22, 36, 38, 55, 57, 64, 77, 88, 92, 95, 95, 102, 106, 119, 138, 145, 153, 168, 234, 256, 258, 274, 276, 279, 282, 294, 295, 301, 340, 353, 357, 361, 377, 422, 444, 472]}, "(0, ζ, 0)": {"ζ = 0": [0, 0, 0, 53, 69, 69, 70, 78, 81, 96, 101, 104, 119, 119, 136, 154, 156, 161, 235, 238, 264, 275, 275, 282, 286, 295, 295, 330, 340, 346, 357, 369, 381, 426, 438, 474], "ζ = 1/2*": [74, 75, 80, 87, 93, 94, 103, 104, 109, 115, 120, 128, 133, 133, 145, 169, 172, 179, 226, 240, 241, 283, 285, 285, 286, 300, 300, 328, 331, 349, 354, 359, 360, 427, 442, 443], "ζ = 1": [22, 36, 38, 55, 57, 64, 77, 88, 92, 95, 95, 102, 106, 119, 138, 145, 153, 168, 234, 256, 258, 274, 276, 279, 282, 294, 295, 301, 340, 353, 357, 361, 377, 422, 444, 472]}, "(0, 0, ζ)": {"ζ = 0": [0, 0, 0, 53, 69, 69, 70, 78, 81, 96, 101, 104, 119, 119, 136, 155, 156, 161, 235, 248, 275, 275, 276, 280, 282, 294, 295, 295, 338, 355, 357, 369, 382, 426, 438, 474], "ζ = 1/4*": [12, 17, 35, 44, 57, 60, 80, 83, 86, 97, 99, 104, 115, 120, 138, 148, 155, 166, 234, 252, 269, 274, 276, 280, 283, 294, 295, 299, 340, 353, 359, 368, 381, 423, 442, 473], "ζ = 1/2": [10, 27, 38, 48, 51, 61, 80, 90, 92, 94, 96, 104, 107, 122, 139, 145, 154, 168, 233, 258, 261, 274, 276, 279, 283, 294, 295, 302, 344, 350, 362, 366, 379, 422, 444, 473]}}, "density_of_states": {"bin_width_cm-1": 25, "percent_of_modes": [1, 3, 7, 12, 11, 8, 7, 1, 0, 7, 2, 14, 4, 8, 7, 0, 1, 5, 2, 0]}, "mean_frequency_cm-1": 216, "mean_frequency_by_element_cm-1": {"Al": 288, "Se": 143}, "debye_temperature_of_the_mean_frequency_K": 414, "widest_gap_cm-1": 47, "branch_groups": [{"branches": 18, "range_cm-1": [0, 179], "kinetic_energy_percent": {"Se": 81, "Al": 19}}, {"branches": 15, "range_cm-1": [226, 382], "kinetic_energy_percent": {"Al": 78, "Se": 22}}, {"branches": 3, "range_cm-1": [421, 476], "kinetic_energy_percent": {"Al": 96}}], "zero_point_energy_meV_per_atom": 40.1, "vibrational_free_energy_meV_per_atom": {"50 K": 39, "100 K": 36, "200 K": 19, "298 K": -8, "600 K": -131, "1000 K": -353}, "vibrational_entropy_J_per_K_mol_atoms": {"50 K": 3.7, "100 K": 10.4, "200 K": 21.9, "298 K": 30.4, "600 K": 46.8, "1000 K": 59.3}, "isochoric_heat_capacity_J_per_K_mol_atoms": {"50 K": 6.5, "100 K": 13.1, "200 K": 19.9, "298 K": 22.3, "600 K": 24.2, "1000 K": 24.7}, "isochoric_specific_heat_at_298_K_J_per_g_K": 0.421, "mean_on_site_force_constant_N_per_m": {"Al": 152, "Se": 127}, "rms_displacement_along_one_axis_at_298_K_Å": null, "rms_displacement_along_one_axis_at_0_K_Å": null, "rms_displacement_by_axis_at_298_K_Å": null}, "ground_state": {"method": "r²SCAN+rVV10", "program": "dft", "energy_above_hull_meV_per_atom": 33, "magnetic_order": "none"}, "notes_on_the_results": {"notes": ["The optical frequencies at Γ are without the shift of the longitudinal modes, which takes none above the highest.", "The zone's boundary is listed only where a wave doubles the cell. The softest mode there has 80% of its kinetic energy on Se and 20% on Al.", "A mode at Γ or on the zone's boundary is too soft, beside the calculation's noise, to be sure of its frequency or that it's real, so the displacements are unsettled and may be far off, and the sums at 50 to 200 K are less sure than the rest.", "The remaining notes are on the crystal's structure and ground state.", "Another structure of this formula, one built by analogy with a form of GaSe, in space group R3m, lies 21 meV per atom below the crystal."]}, "run_times": {"this_property": ["r²SCAN+rVV10 single point (12 atoms, 96 k-points): 21 s on 4 vCPUs (Intel Xeon).", "r²SCAN+rVV10 single point, 96 runs: from 10 s (12 atoms, 96 k-points) to 64 s (24 atoms, 48 k-points) on 16 vCPUs, summing to 47 min.", "r²SCAN DFPT permittivity and Born charges with their ground state (12 atoms, 60 k-points, further k-points of its own for the field's response): 55 s on 16 vCPUs (Intel Xeon).", "phonopy, phonon spectrum and thermal properties from given force constants (12 atoms): 11 s on 4 vCPUs (Intel Xeon).", "phonopy, phonon density of states from given force constants (12 atoms): 5 s on 4 vCPUs (Intel Xeon).", "phonopy, phonon dispersion from given force constants (12 atoms): 1 s on 4 vCPUs (Intel Xeon).", "Together these used 13 vCPU-hours."]}}